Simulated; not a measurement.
{"step": "WOCl4* → WCl4* + O*", "covered_by": "H*, 9 in the cell, or 7.2 a nm²", "face": "tetragonal WSi₂(112)", "about": "Part of a network of reactions for the thermal atomic layer deposition of WSi2 on itself. The slab was cut from the crystal at rev-vdW-DF2's lattice (a = 3.226, c = 7.858 Å), and is 8.4 Å thick, with its lowest 57% of atoms held and Si outermost. In rev-vdW-DF2 it had the lowest surface energy of 19 endings of 9 low-index faces that aren't polar, each in its smallest cell, at chemical potentials midway between those of the film's equilibria with its two neighbouring solids. In rev-vdW-DF2's tests of this slab with Cl, CO and an adatom, a finer k-mesh than the energies' moved an energy of adsorption by up to 0.005 eV (0.3%), a wider cell (where the site was the same) by 0.04 eV (2.4%), and more held layers by 0.09 eV (5.5%), where the percentages are of those energies' mean size. Its outer atoms shift off their symmetric places, in patterns that lie within 0.02 eV a cell of one another. The film is taken to be this form of the crystal, though it may grow in another, or be amorphous.", "method": "Plane-wave PAW DFT in our DFT code. rev-vdW-DF2 made the structures and vibrations, from starts that learned potentials proposed, and r²SCAN+rVV10, optB88-vdW and RPBE are single points on those structures. optB88-vdW is close kin to rev-vdW-DF2, so their agreement shows little. RPBE has no dispersion, so it binds large fragments too weakly, to the slab and to each other. A star marks what is adsorbed. Energies are electronic, with no zero-point energy unless they say so. PET-MAD ran with D3 dispersion. The slab is W24Si60, with its lowest 48 atoms held, in a cell of 1.24 nm² by 27.5 Å, with a dipole correction. Its k-mesh is 2×2 shifted for structures and 3×3 for energies, which are extrapolated from a Gaussian smearing of 0.2 eV. Each energy had a search for lower electronic states. rev-vdW-DF2's also tested for a magnet, and the other methods have spin only where it found one. In a bond or a structure the slab's atoms are marked (s) and the layer's (l), and z is from the slab's highest atom under the layer alone. Atoms count as bonded within 1.22 times the sum of their covalent radii plus 0.1 Å, and hollows of different stacking aren't told apart. Wavenumbers are with the slab held still, so by the reduced mass the stretch of a bond to one of its atoms is too low, by up to about half where that atom is much the lighter. The layer is held still too, so the stretch of a heavy atom's bond to one of its light atoms can be several times too low. The layer's copies are spectators, and whatever the equation names is added to them. Every structure has that same count, which stay whole on the slab but are arranged anew, and its energy is taken against the layer alone, as its own search arranged it, which needn't be the lowest way. What is added can squeeze the spectators into the rest of a small cell, which can cost more than on a wide face at this coverage. Only a metal atom that is added, bare or in a complex, may bond to spectators, and not if one of its ligands is their like. Any other bond to one counts as another species, and so as another step. Whether such a layer would form, or last at a process's temperature, isn't tested here. Each reactant and product is at its lowest found, in a cell of its own with the whole layer. But WOCl4* was sought by landing the free molecule, so a lower form may lie behind a barrier. A path may pass through such a form, and the values still count from the given one.", "the_layer_alone_in_rev-vdW-DF2": {"copies_by_their_bonds": {"H to 1 Si": 6, "H to 1 W": 3}}, "search": "The learned potential PET-MAD began 18 scans and 40 guesses with the bonds half made, tried tops in 48 further arrangements of the spectators, and refined the lowest. A further search put DFT's top on the clean face among the spectators. DFT tried only the lowest few paths, and a lower one may exist. Moves between sites, of the spectators too, are taken to be faster than the step.", "known_errors": ["Against 15 barriers of small molecules on Ru, Rh, Ir and NiAl, derived from measurements (three are those of functionals that match molecular beams, one of them RPBE), the mean absolute error was 0.41 eV (46% of the mean size) in rev-vdW-DF2, 0.50 (55%) in r²SCAN+rVV10, 0.35 (39%) in optB88-vdW and 0.16 (18%) in RPBE. On average rev-vdW-DF2 put the 7 from the gas 0.56 eV (77%) too low, the 5 splittings on the surface 0.29 eV (31%) too low and the 3 recombinations 0.28 eV (22%) too high. In rev-vdW-DF2, 29 differences between them of over 0.2 eV (0.87 on average) were 58% off, and 86% had the right sign. So rev-vdW-DF2 missed our pass mark (0.2 eV and 25%, with differences under 50% off and 85% right in sign). RPBE met it. Trends between faces are barely tested. No measured case had a halogen, a precursor or a large ligand, or was on Mo or a silicide.", "In all 26 whole reactions that were checked against tabulated enthalpies (of metal halides, carbonyls and RuO₄), all four methods put the way from the gaseous precursor to the film too far uphill, by a mean 1.6 to 1.9 eV a molecule (47% to 57% of the mean size). Their spread doesn't show this error, and how it's shared among the steps is unknown.", "That check is of clean faces. Among spectators only two values were checked, water's binding among O on Ru and CO's barrier to burning among O on Rh (with 0.44 of a layer, against the measured 0.5), and the mean absolute error was 0.18 eV (20% of the mean size) in rev-vdW-DF2, 0.33 (37%) in r²SCAN+rVV10, 0.18 (21%) in optB88-vdW and 0.27 (30%) in RPBE. These are too few for a pass.", "A lower arrangement may exist. A fragment that is no step's reactant has seldom had such a start.", "Of 161 random states and tops on covered faces, a search twice as long from another seed found one lower by over 0.1 eV for 29 (18%), by 1.12 eV at most, and only a higher one for 25. It found one for 1 of the 2 that had none.", "In 14 random cases with no spin in the narrower cells, VASP's r²SCAN+rVV10 gave the saddles' heights over their two ends within 0.008 eV of this program's on average (1.0% of their mean size), and 0.04 eV at worst."], "outcome": "The top is a saddle that was converged on DFT's forces, with a negative curvature along its mode. DFT relaxations from its two sides gave the structures before and after it. Those could stop at 0.05 eV/Å, so either may be a shelf and no true minimum. It's the highest point of a path of several stages, not all of which DFT followed. The reactants are still whole on both sides of this saddle, so it only changes how they're bound. ", "top_above_the_reactants_eV": {"covered": {"rev-vdW-DF2": 1.49, "r²SCAN+rVV10": 1.29, "optB88-vdW": 1.38, "RPBE": 1.21, "range": "0.28 eV, 21% of their mean size (0.20 eV without RPBE)"}, "clean": {"r²SCAN+rVV10": 0.97, "optB88-vdW": 1.13, "RPBE": 1.24}}, "top_above_the_free_molecule_eV": {"covered": {"rev-vdW-DF2": -0.13, "r²SCAN+rVV10": -0.58, "optB88-vdW": -0.25, "RPBE": 1.35, "range": "1.93 eV, 334% of their mean size (0.45 eV without RPBE)", "signs": "differ, but only by RPBE's"}, "clean": {"r²SCAN+rVV10": -1.58, "optB88-vdW": -1.28, "RPBE": 0.41}}, "rise_of_the_top_from_the_clean_face_eV": {"r²SCAN+rVV10": 1.0, "optB88-vdW": 1.02, "RPBE": 0.94, "signs": "agree"}, "rates": {"about": "By transition-state theory, at kT/h over the highest in free energy of the top and the two sides, with no tunnelling, diffusion or count of equivalent paths. Where two fragments meet, a constant is per site, and is to be multiplied by both coverages. The adsorbate's atoms vibrate harmonically on a rigid slab, with imaginary modes and those under 50 cm⁻¹ raised to that, which understates the entropy of what is loosely bound. They leave out the layer's own vibrations and the entropy of its arrangements. The products apart have no energy here, so no rise to them is counted.", "°C": [200, 300, 400], "forward": {"rev-vdW-DF2_zero_point_change_to_the_top_eV": -0.02, "rev-vdW-DF2_prefactor_over_the_top_at_300_°C_per_s": "1.0e+13", "log10_rate_constant_per_s": {"rev-vdW-DF2": [-2.8, 0.0, 2.0], "r²SCAN+rVV10": [-0.6, 1.8, 3.5], "optB88-vdW": [-1.6, 1.0, 2.8], "RPBE": [0.2, 2.5, 4.1], "range": [3.0, 2.5, 2.1], "range_without_RPBE": [2.2, 1.8, 1.5]}}, "from_the_gas": {"about": "Of an ideal gas that is trapped at every collision, and then either leaves or takes this step, on 15 sites a nm². It assumes a free way to where the path begins, which may be a ready hole in the layer, so the real chance may be orders of magnitude lower.", "collisions_per_site_and_s_at_10_Pa": [4400.0, 4000.0, 3700.0], "log10_chance_per_collision_if_the_way_in_is_free": {"rev-vdW-DF2": [-3.8, -3.9, -3.9], "r²SCAN+rVV10": [0.0, -0.3, -0.6], "optB88-vdW": [-2.5, -2.8, -3.0], "RPBE": [-19.6, -16.9, -15.0], "range": [19.6, 16.6, 14.4], "range_without_RPBE": [3.8, 3.6, 3.3]}}}, "in_rev-vdW-DF2": {"apart": {"WOCl4*": "W to 1 Si and 1 W; Cl to 1 Si; O to 1 Si"}, "along_the_path": {"before": {"eV_against_the_top_on_the_structures_mesh": -0.4, "parting_W1–O6_Å": 2.17, "bonded": "Cl to 1 Si; O to 2 Si"}, "top": {"eV_against_the_top_on_the_structures_mesh": 0.0, "parting_W1–O6_Å": 2.2, "bonded": "W to 1 Si; O to 2 Si"}, "after": {"eV_against_the_top_on_the_structures_mesh": -0.4, "parting_W1–O6_Å": 2.23, "bonded": "W to 1 Si; O to 2 Si"}}, "at_the_top": {"bonds_to_the_slab_Å": {"W1–Si(s)": [2.92], "O6–Si(s)": [1.77, 1.77]}, "own_bonds_Å": {"W1–Cl2": 2.29, "W1–Cl3": 2.28, "W1–Cl4": 2.3, "W1–Cl5": 2.27, "W1–O6": 2.2}, "bader_charge_e": -1.58, "bader_charges_e": {"W1": 1.89, "Cl2": -0.47, "Cl3": -0.47, "Cl4": -0.47, "Cl5": -0.45, "O6": -1.6}, "work_function_eV": {"the_layer_alone": 4.82, "with_it": 5.34}, "moment_of_the_cell_μB": 1.79, "wavenumbers_cm-1": "81i 21 29 33 58 77 93 103 144 147 155 319 339 365 371 376 431 520", "to_the_nearest_spectators_Å": ["W1–H(l) 3.09", "Cl5–H(l) 3.25", "Cl3–H(l) 3.26"], "structure_Å": "W1 0.00 0.00 2.63; Cl2 0.09 -0.16 4.92; Cl3 -2.15 -0.75 2.56; Cl4 1.72 -1.52 2.58; Cl5 0.63 2.18 2.66; O6 -0.51 0.52 0.56; Si(s) 0.75 -0.51 -0.14; Si(s) -1.76 -0.13 -0.52; H(l) 2.08 0.65 0.44; H(l) -0.96 3.91 0.42; H(l) -2.43 -3.82 1.51"}}, "notes": ["The two faces' tops are bound in unlike ways, so their difference includes a change of path.", "In RPBE the reactant lies above the free molecule at this structure, so barriers and rates from that state mean little there."], "doubts": ["The barrier to getting through the layer from the gas has no estimate here, and may be what limits this step.", "Some of these results are doubtful; see the notes after them."], "notes_on_the_results": {"doubts": ["In rev-vdW-DF2 1 of 5 starts of WOCl4* on the clean face didn't stay as they were. The lowest of those became WOCl2* + 2 Cl*, 1.57 eV below the given state, which may be short-lived.", "The clean face's top moves distant atoms of the slab by up to 0.54 Å, so its energy may include a change of the face itself."]}, "run_times": ["a search for a fragment's layers with the learned potential PET-MAD (113 atoms): 2,451 s on 16 vCPUs (AMD EPYC).", "anneals by molecular dynamics, and relaxations with a learned potential, and not DFT (93 atoms): 118 s on one shared H100.", "relaxations with a learned potential, and not DFT (93 atoms): 2 s on one shared H100.", "rev-vdW-DF2 relaxation of a slab in our DFT code, 5 runs (93 atoms): 58 to 118 s each on 16 vCPUs (AMD EPYC, Intel Xeon).", "rev-vdW-DF2 single point on a slab in our DFT code, with a search for lower electronic states, 4 runs (93 to 99 atoms): 25 to 398 s each on 16 vCPUs (AMD EPYC, Intel Xeon).", "a search for a fragment's poses with the learned potential PET-MAD (90 atoms): 871 s on 16 vCPUs (AMD EPYC).", "a search for a step's saddles with the learned potential PET-MAD, 3 runs (90 to 99 atoms): 1,598 to 4,461 s each on 16 vCPUs (AMD EPYC, Intel Xeon).", "a search for a fragment's poses among spectators with the learned potential PET-MAD (99 atoms): 324 s on 16 vCPUs (Intel Xeon).", "rev-vdW-DF2 search for a saddle and its ends in our DFT code, with the learned potential PET-MAD choosing the steps (99 atoms): 9,154 s on 16 vCPUs (Intel Xeon).", "r²SCAN+rVV10 single point on a slab in our DFT code, with a search for lower electronic states, 2 runs (93 to 99 atoms): 112 to 834 s each on 16 vCPUs (AMD EPYC, Intel Xeon).", "optB88-vdW single point on a slab in our DFT code, with a search for lower electronic states, 2 runs (93 to 99 atoms): 31 to 212 s each on 16 vCPUs (AMD EPYC, Intel Xeon).", "RPBE single point on a slab in our DFT code, with a search for lower electronic states, 2 runs (93 to 99 atoms): 34 to 224 s each on 16 vCPUs (AMD EPYC, Intel Xeon).", "rev-vdW-DF2 force constants of an adsorbate by finite differences in our DFT code (99 atoms): 1,001 s on 16 vCPUs (Intel Xeon)."]}